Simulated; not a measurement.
{"formula": "ScMn3Ni8", "space_group": "P3m1", "property": "orbital make-up of the electronic states", "method": {"name": "r²SCAN, with Löwdin's projections of the states", "program": "our DFT code", "known_error": "In our tests on 61 crystals, our DFT code and VASP agreed within 0.05 eV on a centre and 1 point on a share nine times in ten, but another choice of orbitals often changes a share by 10 to 60% of itself, and typically moves a centre by 0.1 eV, or by 0.3 for an early metal's d and 0.7 for a metal's p."}, "notes": ["Our DFT code projects the states on free atoms' orbitals, made orthogonal by Löwdin's method, and our own script averages over energy, so counts and shares are approximate.", "A shell's centre is the mean energy of the middle 80% of its filled states, over all its element's atoms, and its marks are the means around their 10% and 90% points. Its count includes its share of the bonds, so a formally empty shell has one too.", "Energies are from the Fermi level, and states are counted down to −12 eV, or −17 for Sc 3d. A shell may have gaps between its marks, so its centre is a mean and needn't be a level. Weight in a distant band can pull a mark far out, and the centre too.", "Densities of states are of both spins, and are converged to about 5%, except beside narrow peaks and in dips. Those at the Fermi level are averaged over about 0.1 eV, so beside a steep edge they take in its tail.", "The rest of the states lies in shells that aren't named, such as most elements' outer s, or in no orbital, as between the atoms. Most metals' empty p shells aren't projected on, so their neighbours' counts and shares take in part of that weight.", "The d shell of Sc is wide enough to take in part of the neighbours' states, so its weight in the filled states and at the Fermi level can be too high.", "The remaining notes are on the crystal's structure and ground state.", "r²SCAN can give a metal moments that are too large, or that the real one lacks, and can choose the wrong order."], "structure": {"cell": {"a": 4.721, "c": 7.689}, "sites": [["Sc", "1a", 0, 0, 0], ["Mn", "1a", 0, 0, 0.3795], ["Mn", "1b", "1/3", "2/3", 0.4965], ["Mn", "1b", "1/3", "2/3", 0.8557], ["Ni", "1c", "2/3", "1/3", 0.4312], ["Ni", "1c", "2/3", "1/3", 0.9322], ["Ni", "3d", 0.4969, 0.5031, 0.1865], ["Ni", "3d", 0.8353, 0.1647, 0.6795]], "relaxed_in": "r²SCAN", "starting_structure": "a calculated one from the Alexandria database"}, "values": {"filled_shells": {"Sc 3d": {"electrons_per_atom": 2.0, "centre_eV": -2.57, "lower_mark_eV": -4.8, "upper_mark_eV": -0.6}, "Mn 3d": {"electrons_per_atom": 5.6, "centre_eV": -2.95, "lower_mark_eV": -4.5, "upper_mark_eV": -1.3}, "Ni 3d": {"electrons_per_atom": 8.9, "centre_eV": -2.22, "lower_mark_eV": -4.0, "upper_mark_eV": -0.7}}, "states_at_the_fermi_level_per_eV_per_atom": 1.0, "mean_states_per_eV_per_atom_in_ranges_from_the_fermi_level": {"−1.5 to 0 eV": 1.49, "−0.3 to 0 eV": 0.85, "0 to 0.3 eV": 0.7, "0 to 1.5 eV": 0.7}, "shares_at_the_fermi_level_percent": {"Ni 3d": 71, "Mn 3d": 8, "Sc 3d": 5, "the rest": 16}, "states_at_the_fermi_level_per_eV_per_atom_of_its_element": {"Sc 3d": 0.54, "Mn 3d": 0.34, "Ni 3d": 1.07}}, "ground_state": {"method": "r²SCAN", "program": "our DFT code", "energy_above_hull_meV_per_atom": 48, "magnetic_order": "ferromagnetic"}, "notes_on_the_results": {"notes": ["Within 1.5 eV of the Fermi level the density of states, per eV and atom and averaged over about 0.1 eV, is highest (2.42) at −1.40 eV. Within 1.5 eV of the Fermi level it is lowest (0.54) at +0.95 eV."]}, "run_times": {"this_property": ["Our DFT code, r²SCAN single point with density of states (12 atoms, 405 k-points, 2,304-point k-mesh for the density of states, spin-polarised): 68 s on 16 vCPUs (AMD EPYC)."]}}